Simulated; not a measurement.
{"formula": "Sr2InO3F", "space_group": "P4/nmm", "property": "elastic stiffness", "method": {"name": "r²SCAN, from the stresses under strains of about 1% with the atoms relaxed, at 0 K", "program": "dft", "known_error": "In our tests of r²SCAN on semiconductors and insulators without moments, the bulk modulus was typically 6% from the measured one (167 crystals), and the shear modulus 4%, mostly too high (57)."}, "notes": ["The constants are the independent ones, in Voigt's notation, with x along a and y in the plane of a and b.", "The first three moduli are a polycrystal's, as Hill's means of Reuss's and Voigt's bounds, and they give the sound speeds and the Debye temperature. The hydrostatic bulk modulus is a single crystal's, in the limit of zero pressure. The minimum conductivity is Cahill's estimate of what vibrations alone would carry in the same solid fully disordered, at high temperature, and isn't the crystal's.", "An elastically stable crystal can still have unstable vibrations.", "The remaining notes are on the crystal's structure and ground state.", "The gap in r²SCAN is typically 20 to 30% too narrow, by our tests."], "structure": {"origin_choice": 2, "cell": {"a": 4.101, "c": 13.103}, "sites": [["Sr", "2c", 0.25, 0.25, 0.1023], ["Sr", "2c", 0.25, 0.25, 0.3793], ["In", "2c", 0.25, 0.25, 0.7628], ["O", "2c", 0.25, 0.25, 0.9227], ["O", "4f", 0.75, 0.25, 0.2647], ["F", "2c", 0.25, 0.25, 0.5653]], "relaxed_in": "r²SCAN", "starting_structure": "a calculated one from the Open Quantum Materials Database"}, "values": {"bulk_modulus_GPa": 101, "shear_modulus_GPa": 35.7, "young_modulus_GPa": 95.9, "poisson_ratio": 0.34, "elastically_stable": true, "elastic_constants_GPa": {"C11": 147, "C12": 88.1, "C13": 69.1, "C33": 163, "C44": 28.4, "C66": 51.0}, "density_g_per_cm3": 5.38, "hydrostatic_bulk_modulus_GPa": 101, "bulk_modulus_bounds_GPa": [101, 101], "shear_modulus_bounds_GPa": [34.5, 37.0], "universal_anisotropy_index": 0.36, "bulk_over_shear_modulus": 2.83, "young_moduli_along_x_y_z_GPa": [88.9, 88.9, 122], "linear_compressibilities_along_x_y_z_per_TPa": [3.25, 3.25, 3.38], "longitudinal_sound_speed_km_per_s": 5.26, "transverse_sound_speed_km_per_s": 2.58, "mean_sound_speed_km_per_s": 2.89, "debye_temperature_K": 344, "minimum_lattice_thermal_conductivity_W_per_m_K": 0.92}, "ground_state": {"method": "r²SCAN", "program": "dft", "energy_above_hull_meV_per_atom": 76, "magnetic_order": "none"}, "run_times": {"this_property": ["r²SCAN relaxation in a fixed cell for the elastic constants, 4 runs (14 atoms, 100 k-points): from 11 s (6 steps) to 19 s (9 steps) on 16 vCPUs (AMD EPYC), summing to 56 s.", "r²SCAN relaxation in a fixed cell for the elastic constants (14 atoms, 100 k-points, 2 steps): 13 s on 4 vCPUs (Intel Xeon).", "Together these used 16 vCPU-minutes."]}}